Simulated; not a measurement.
{"formula": "HfCu2Ga2", "space_group": "P4/nmm", "property": "optical response and colour of a metal", "method": {"name": "r²SCAN", "program": "dft", "known_error": "In our tests on 21 metals, its reflectance near 633 nm missed the measured one by 4 percentage points in the median, but by 19 to 28 in copper, TiN and AuAl₂, and in an earlier test by 38 in VN."}, "notes": ["The spectrum is that of independent particles, without local fields or spin–orbit coupling. The free electrons' damping isn't calculated, but taken as 0.1 eV. The transitions between bands are smeared by 0.1 eV, and their lifetimes, which would smooth peaks and dips, are left out.", "A reflectance is a flat surface's at normal incidence, and the colour is that of its mirror reflection in daylight. They and ε are means over polarisations. The film is free-standing and has that mean ε, and the sunlight is AM1.5G. The sphere is far smaller than the wavelength, and a value for a range is a mean over photon energy.", "r²SCAN puts the filled d bands of Cu too high, so any transitions from them begin too low, in a true metal by some tenths of an eV.", "The lowest plasmon is taken as the first energy at which ε₁ rises through zero with an ε₂ under 2, or under 5 if that zero is sharp. The strongest peak of energy loss can lie far higher. Over 8 eV ε₁ often grazes zero, so the plasmon can be many eV wide, and another zero could have counted. Its energy hasn't been tested against measurement."], "structure": {"origin_choice": 2, "cell": {"a": 3.826, "c": 10.314}, "sites": [["Hf", "2c", 0.25, 0.25, 0.2472], ["Cu", "2a", 0.75, 0.25, 0], ["Cu", "2c", 0.25, 0.25, 0.6421], ["Ga", "2b", 0.75, 0.25, 0.5], ["Ga", "2c", 0.25, 0.25, 0.8614]], "relaxed_in": "r²SCAN", "starting_structure": "a calculated one from the Alexandria database"}, "values": {"unscreened_plasma_energy_of_free_electrons_eV": 5.09, "least_unscreened_plasma_energy_over_polarisations_eV": 4.82, "polarisation_of_plasmon_and_onset": "none, as they are those of the mean ε", "lowest_plasmon_eV": 14.55, "interband_onset_eV": null, "reflectance_percent": {"450 nm": 46, "550 nm": 48, "633 nm": 49, "650 nm": 49}, "permittivity_at_633_nm": {"ε1": 0.91, "ε2": 16}, "interband_ε2": {"0.5 eV": 55, "0.75 eV": 47, "1 eV": 33, "1.25 eV": 22, "1.5 eV": 16, "2 eV": 15, "3 eV": 14, "5 eV": 9.3}, "colour_CIELAB": {"L*": 74, "a*": 1, "b*": 2, "C*": 3}, "sunlight_absorbed_by_an_opaque_piece_percent": 42, "daylight_through_a_10_nm_film_percent": 29, "width_of_hyperbolic_range_eV": 0.0, "absorption_of_a_small_sphere_in_water_um2_per_um3": {"400 to 700 nm": 15, "700 to 1350 nm": 6.7}, "mean_interband_ε2_from_800_to_2500_nm": 34}, "ground_state": {"method": "r²SCAN", "program": "dft", "energy_above_hull_meV_per_atom": 83, "magnetic_order": "none"}, "notes_on_the_results": {"notes": ["The free electrons' plasma energy is 5.09 eV (5.2 across c and 4.8 along c). The mean ε₁ first rises through zero at 1.86 eV, but with an ε₂ of 16 that is too damped to count as a plasmon. The lowest zero that is sharp, or has little loss, is the plasmon at 14.55 eV.", "Up to 8 eV, the mean ε₂ of the transitions between bands has a local peak of 18 at 3.7 eV. It is already over 1 at 0.3 eV, the lowest energy that is looked at, so no onset is given. A clear window, in which it stays under 1 just above the plasmon, is looked for only where the plasmon lies under 5 eV.", "At 633 nm, depending on the polarisation, it reflects 50% across c and 46% along c, a contrast of 3 points by the unrounded values.", "The absorption of a small sphere of it in water has no strong, clear peak between 0.5 and 5 eV, but rises to 57 μm² per μm³ by 5 eV. The sphere's plasmon needs ε₁ near −3.5 and a small ε₂.", "From 3.66 eV to 3.89 eV, ε₁ is negative for one polarisation and positive for another, and that is the widest of several such stretches. But to count as hyperbolic it has to be larger in size than ε₂ in both, and no such range is 0.05 eV wide. Within that stretch it comes nearest at 3.76 eV, where ε is −1.8 + 18i across c and 1.8 + 17i along c."]}, "run_times": {"this_property": ["r²SCAN single point with independent-particle optics (10 atoms, 384 k-points, 192-point k-mesh for the optics, 149 bands, k·p interpolation between the k-points): 2.0 min on 4 vCPUs (Intel Xeon)."]}}